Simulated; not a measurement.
{"formula": "Y2Ni3Ge2", "space_group": "C2/m", "property": "electric field gradients and quadrupole couplings", "method": {"name": "r²SCAN", "program": "our DFT code", "known_error": "In our tests on 74 crystals, 83 quadrupole couplings of various elements lay typically 10% from the measured ones, and within 25% four times in five, though small ones can be far off."}, "notes": ["The gradients are for atoms at rest. Vzz is the tensor's principal value of largest size. A coupling is the size of eQVzz/h, for the isotope's tabulated quadrupole moment Q (Stone, IAEA, INDC(NDS)-0833, 2021). A site's number counts its element's sites in the structure's order."], "caution": "Some of these results are doubtful; see the notes after them.", "values": {"sites": {"Y": {"Vzz_1e21_V_per_m2": 5.59, "asymmetry": 0.15}, "Ni1": {"Vzz_1e21_V_per_m2": -2.9, "asymmetry": 0.06, "isotope": "61Ni", "quadrupole_coupling_size_MHz": 11.3, "highest_NQR_line_MHz": 5.68}, "Ni2": {"Vzz_1e21_V_per_m2": -2.74, "asymmetry": 0.38, "isotope": "61Ni", "quadrupole_coupling_size_MHz": 10.7, "highest_NQR_line_MHz": 5.49}, "Ge": {"Vzz_1e21_V_per_m2": 4.88, "asymmetry": 0.79, "Vzz_axis": "at 72° to its shortest bond (to Ni)", "isotope": "73Ge", "quadrupole_coupling_size_MHz": 23.1, "highest_NQR_line_MHz": 3.65}}}, "structure": {"cell": {"a": 10.181, "b": 3.831, "c": 6.567, "beta": 114.91}, "sites": [["Y", "4i", 0.3665, 0, 0.2418], ["Ni", "2a", 0, 0, 0], ["Ni", "4i", 0.1181, 0, 0.4277], ["Ge", "4i", 0.3514, 0, 0.769]], "relaxed_in": "r²SCAN", "starting_structure": "a calculated one from the Alexandria database"}, "ground_state": {"method": "r²SCAN", "program": "our DFT code", "energy_above_hull_meV_per_atom": 106, "magnetic_order": "none"}, "notes_on_the_results": {"notes": ["By Löwdin's projections, Ge's p orbital along the axis of Vzz holds 1.04 electrons, and the two across it 1.13 each on average. These counts move charge from anions to cations, so they compare only between sites with like neighbours, and to about 0.03 electron. In our tests an imbalance of under 0.2 electron followed the gradient poorly.", "The gradient at Ni1 and Ni2 is less sure than the known error says. In our repeats of gradients over 0.3 × 10²¹ V/m² that passed our other checks, our DFT code's and VASP's sizes differed by over a quarter at 17 of 48 sites of Ni and 12 of 44 of Ir, against 4% of all others.", "At Y, Ni1 and Ni2, a coarser mesh of k-points may change the gradient by up to a quarter, or by 0.04 × 10²¹ V/m² where it is small."]}, "run_times": {"this_property": ["Our DFT code, r²SCAN single point with electric field gradients, 2 runs (7 atoms): 23 s (1,728 k-points) and 61 s (3,900 k-points) on 16 vCPUs.", "Our DFT code, r²SCAN single point (7 atoms, 864 k-points): 16 s on 16 vCPUs (AMD EPYC).", "Together these used 27 vCPU-minutes."]}}